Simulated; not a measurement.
{"film": "amorphous Ga–Zn oxide (Ga:Zn = 5:1)", "defect": "one added H", "method": "Plane-wave PAW DFT in VASP 6.6.1, with the potentials In_d, Ga_d_GW, Zn, O and H, at 450 eV, in a periodic amorphous cell of about 72 metal atoms, made self-consistent at the one k-point (¼, ¼, ¼). Each run begins with a rough one in PBEsol, which in a charged cell gives a BRMIX warning, as it starts from neutral atoms. Every run is a single point at a structure that r²SCAN relaxed in our DFT code, in a cell that a learned potential had quenched. A defect's structure is a minimum from a search about one site. It needn't be the lowest there, nor its charge the stable one. The cell has one defect for about 100 O, and a uniform background cancels any charge. Its O are matched to the perfect film's by the least movement, which also names any vacant site, and a distance from the defect is from the nearest of that site and its H. r²SCAN and LAK are meta-GGAs, and HSE06 is a screened hybrid. A shift is a core electron's binding energy, as XPS sees it, less its element's mean in the perfect cell. An initial-state shift has no hole, and is that of the depth of r²SCAN's 1s level, for the metals too. A shift with the hole comes from the cost in total energy of taking an electron from one atom's O 1s, In 3d, Ga 2p or Zn 2p shell and out of the cell, while the valence electrons relax, without spin, and the atoms and the other core electrons are held. That cost less the 1s level's depth is set against its mean over eight O, or two atoms of that metal, drawn at random from the perfect cell, and the difference is added to the initial-state shift. A defect's cell is aligned with the perfect one on the levels of the half of the atoms that lie furthest from the defect. The atoms described are any hydroxyl's O, the nearest metal to any H on metal and, where electrons are trapped, the nearby metal or pair of metals whose spheres gain most s electrons in r²SCAN. Beside an H, those must also match the metals that hold the electrons in our DFT code. If that leaves no O or no metal, the most changed one is added, which is that within 4 Å whose 1s level the defect moves most, up or down. In, Ga and Zn count as bonded to O within 2.65, 2.35 and 2.5 Å, and to H within 2.45, 2.2 and 2.25, and H to O within 1.3.", "film's_making": "The film is modelled by 8 cubic, periodic and stoichiometric cells of 174 atoms, with no surface and no hydrogen of their own. A learned potential cooled each from a melt, at 10 K/ps from 1,900 to 700 K, at no pressure. r²SCAN relaxed the cells to zero pressure, though a cube keeps a shear stress of about 1 GPa, and aged them: it put a vacancy (neutral, and +2) or a proton at each O, or a hydride beside each metal atom, relaxed, undid that and relaxed again, and kept any form that was over 0.04 eV lower with no O–O or metal–metal bond. A wider search can still find lower ones. A sputtered or ALD film isn't made so, and its structure may differ.", "known_errors": "An initial-state shift can have the wrong sign beside a defect: in our first 450 or so defects, r²SCAN's hole added 0.4 to 1.0 eV at a hydroxyl, and took 0.3 to 1.0 eV from a metal with trapped electrons, 0.2 ± 0.1 from a hydride's metal and 0.1 ± 0.2 from an O beside a vacancy. Beside a charged defect that was alone, with no free carriers, the shifts would be roughly 0.2 eV higher for each positive charge and lower for each negative one, which can be 100% of them, and that isn't added. The few drawn atoms leave the zero of the shifts with a hole unsure by about 0.04 eV, or 8% of a shift of 0.5 eV. In five defects' cells, a cutoff of 600 eV or four k-points moved r²SCAN's shifts by at most 0.01 eV, or 2% of their mean size. Between gases, such shifts were within about 5% of those of PySCF with all electrons, though each metal had only two or three gases. No larger cell was tried, and no second code has repeated a film.", "lab_check": "Against hydroxyls' measured O 1s shifts in eight crystalline hydroxides and oxyhydroxides, r²SCAN's were 14% (0.16 eV) off on average, mostly too small, which passes our bar of 25%. LAK's and HSE06's were 12% off. In amorphous InGaZnO₄, ZnGa₂O₄ and ZnAl₂O₄, seven separations of O 1s from a metal's line, less the same in that metal's own oxide, were 92% (0.23 eV) off in r²SCAN, which misses that bar, though the sources themselves scatter by 0.1 to 0.3 eV. The shifts of metal–metal bonds in GaSe and InSe had the right sign and were 33% too small, but are too few for a test. No shift at a vacancy or a hydride was checked.", "series": "XPS shifts: added H atoms in amorphous Ga–Zn oxide (Ga:Zn = 5:1)", "cell": {"name": "cell 3, site 145", "atoms_with_no_defect": "Ga60 Zn12 O102", "side_Å": 12.83, "film's_density_g/cm³": 5.2}, "charge": "−1", "hydrogen_is": "a hydroxyl", "atoms_within_4_Å_of_the_defect_or_described_below,_by_their_numbers_in_this_cell,_xyz_in_Å": "H 174: 0.00 0.00 0.00; O 94: -0.13 -0.96 -0.07; O 95: 0.90 1.60 1.12; O 122: -1.56 0.50 -1.65; Ga 59: -0.89 -1.60 1.54; Ga 35: -1.18 -1.41 -1.67; Zn 71: -1.45 2.22 -0.74; O 145: 0.32 -0.66 2.69; Ga 10: 1.91 0.21 2.17; Ga 22: 1.64 2.51 -0.35; O 114: 2.81 -0.97 0.96; O 166: 0.25 2.74 -1.53; O 105: 2.82 1.17 -0.98; O 152: 0.14 -2.82 -1.84; O 135: -1.96 2.51 1.13; Ga 36: -0.21 2.70 2.18; O 153: -0.08 -3.37 1.25; O 167: -2.81 -2.22 -1.26; Ga 23: -1.35 0.79 -3.46; Ga 1: 0.65 -3.90 -0.37; Zn 63: -3.08 -1.05 2.51", "about_this_form": ["Its H is bonded as at charge +1, and metals nearby trap the two further electrons. Except in Ga-rich films with no In, such forms nearly always lie over their site's form at +1 in HSE06, even with the Fermi level at the conduction edge.", "The film doesn't go back once this defect is undone, so its changes include a lasting rearrangement."], "atoms": [{"line": "O 1s of atom 94", "is": "a hydroxyl's O", "neighbours_(and_how_many_O_each_metal_has)": "Ga at 1.90 Å (3 O), Ga at 1.97 Å (5 O); H at 0.968 Å", "from_the_defect_Å": 0.97, "in_the_perfect_film": "Ga at 1.80 Å (4 O), Ga at 1.86 Å (4 O), Zn at 1.99 Å (4 O)", "moved_from_there_Å": 0.62, "initial-state_shift_in_r²SCAN_eV": 0.32, "of_which_the_change_from_the_perfect_film_eV": 0.28, "shift_with_the_hole_eV": {"r²SCAN": 0.88, "LAK": 0.98, "HSE06": 0.89}}, {"line": "Ga 2p of atom 59", "is": "a metal with a share of the trapped electrons", "neighbours": "O at 1.90, 1.91 and 1.97 Å; nearest metal Zn at 2.46 Å", "from_the_defect_Å": 2.39, "in_the_perfect_film": "O at 1.80, 1.82, 1.85 and 1.90 Å; nearest metal Ga at 2.72 Å", "moved_from_there_Å": 1.17, "s_electrons_gained_in_r²SCAN": 0.17, "initial-state_shift_in_r²SCAN_eV": -0.37, "of_which_the_change_from_the_perfect_film_eV": -0.6, "shift_with_the_hole_eV": {"r²SCAN": -0.75, "LAK": -0.78, "HSE06": -0.82}}, {"line": "Zn 2p of atom 63", "is": "a metal with a share of the trapped electrons", "neighbours": "O at 1.95, 2.05 and 2.06 Å; nearest metal Ga at 2.46 Å", "from_the_defect_Å": 4.11, "in_the_perfect_film": "O at 1.92, 2.01, 2.09, 2.20 and 2.22 Å; nearest metal Ga at 2.92 Å", "moved_from_there_Å": 1.21, "s_electrons_gained_in_r²SCAN": 0.07, "initial-state_shift_in_r²SCAN_eV": 0.45, "of_which_the_change_from_the_perfect_film_eV": 0.57, "shift_with_the_hole_eV": {"r²SCAN": -0.18, "LAK": -0.25, "HSE06": -0.25}}], "other_atoms_within_4_Å": {"columns": "the atom (and its neighbours), its distance from the defect in Å, its initial-state shift in r²SCAN, and the change in that from the perfect film, in eV", "rows": ["O 95 (Ga3) 2.15 0.32 0.04", "O 122 (Ga2Zn) 2.32 -0.46 0.18", "Ga 35 (5 O, was 4 O) 2.49 -0.08 -0.14", "Zn 71 (4 O) 2.75 0.07 0.17", "O 145 (Ga3) 2.79 -0.17 -0.23", "Ga 10 (5 O) 2.90 0.09 -0.26", "Ga 22 (4 O) 3.02 -0.07 0.06", "O 114 (Ga3) 3.12 -0.24 -0.60", "O 166 (Ga2Zn) 3.14 -0.35 -0.08", "O 105 (Ga3) 3.21 0.60 -0.17", "O 152 (Ga2Zn) 3.37 0.06 -0.27", "O 135 (Ga2Zn2) 3.38 0.33 0.22", "Ga 36 (5 O) 3.47 0.08 0.27", "O 153 (Ga3) 3.59 0.28 -0.67", "O 167 (Ga2Zn) 3.79 0.08 0.10", "Ga 23 (5 O) 3.79 -0.24 -0.09", "Ga 1 (4 O) 3.97 0.18 -0.21"]}, "initial-state_shifts_in_r²SCAN_of_the_cell's_101_O_other_than_a_hydroxyl's": {"mean_change_from_the_perfect_film_of_the_10_within_4_Å_eV": -0.15, "greatest_eV": {"here": 0.71, "at_the_same_sites_in_the_perfect_film": 0.97}, "number_over_+0.8_eV": {"here": 0, "at_the_same_sites_in_the_perfect_film": 2}}, "rough_addition_to_the_shifts_beside_the_defect_if_it_were_alone,_with_no_background_or_free_carriers,_as_a_point_charge_in_the_film's_calculated_static_permittivity_eV": -0.24, "mean_seconds_for_one_hole_on_16_vCPUs,_with_the_last_two_starting_from_r²SCAN's_orbitals": {"the start in PBEsol": 341, "r²SCAN": 380, "LAK": 391, "HSE06": 4334}, "run_times": ["r²SCAN ground state, with core levels and field gradients, in VASP, 2 runs (174 to 175 atoms): 482 to 633 s each on 16 vCPUs (Intel Xeon).", "single points with a core hole in r²SCAN, then LAK, then HSE06, in VASP, 3 runs (175 atoms): 4,084 to 6,614 s each on 16 vCPUs (AMD EPYC, Intel Xeon).", "LAK ground state, with core levels and field gradients, in VASP (175 atoms): 649 s on 16 vCPUs (Intel Xeon).", "HSE06 ground state, with core levels and field gradients, in VASP (175 atoms): 3,453 s on 16 vCPUs (Intel Xeon)."]}